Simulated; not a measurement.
{"formula": "Sc2Mg2Rh", "space_group": "I4/mmm", "property": "optical response and colour of a metal", "method": {"name": "r²SCAN", "program": "dft", "known_error": "In our tests on 21 metals, its reflectance near 633 nm missed the measured one by 4 percentage points in the median, but by 19 to 28 in copper, TiN and AuAl₂, and in an earlier test by 38 in VN."}, "notes": ["The spectrum is that of independent particles, without local fields or spin–orbit coupling. The free electrons' damping isn't calculated, but taken as 0.1 eV. The transitions between bands are smeared by 0.1 eV, and their lifetimes, which would smooth peaks and dips, are left out.", "A reflectance is a flat surface's at normal incidence, and the colour is that of its mirror reflection in daylight. They and ε are means over polarisations. The film is free-standing and has that mean ε, and the sunlight is AM1.5G. The sphere is far smaller than the wavelength, and a value for a range is a mean over photon energy.", "The lowest plasmon is taken as the first energy at which ε₁ rises through zero with an ε₂ under 2, or under 5 if that zero is sharp. The strongest peak of energy loss can lie far higher. Over 8 eV ε₁ often grazes zero, so the plasmon can be many eV wide, and another zero could have counted. Its energy hasn't been tested against measurement."], "structure": {"cell": {"a": 3.21, "c": 19.958}, "sites": [["Sc", "4e", 0, 0, 0.4197], ["Mg", "4e", 0, 0, 0.197], ["Rh", "2a", 0, 0, 0]], "relaxed_in": "r²SCAN", "starting_structure": "a calculated one from the Alexandria database"}, "values": {"unscreened_plasma_energy_of_free_electrons_eV": 3.98, "least_unscreened_plasma_energy_over_polarisations_eV": 2.99, "polarisation_of_plasmon_and_onset": "across c", "lowest_plasmon_eV": 11.63, "interband_onset_eV": null, "reflectance_percent": {"450 nm": 51, "550 nm": 55, "633 nm": 60, "650 nm": 61}, "permittivity_at_633_nm": {"ε1": -6.1, "ε2": 17}, "interband_ε2": {"0.5 eV": 66, "0.75 eV": 46, "1 eV": 31, "1.25 eV": 28, "1.5 eV": 22, "2 eV": 16, "3 eV": 12, "5 eV": 7.5}, "plasmonic_quality_−ε1/ε2_at_633_nm": 0.36, "colour_CIELAB": {"L*": 79, "a*": 3, "b*": 4, "C*": 5}, "sunlight_absorbed_by_an_opaque_piece_percent": 39, "daylight_through_a_10_nm_film_percent": 30, "width_of_hyperbolic_range_eV": 0.0, "absorption_of_a_small_sphere_in_water_um2_per_um3": {"400 to 700 nm": 19, "700 to 1350 nm": 5.6}, "mean_interband_ε2_from_800_to_2500_nm": 36}, "ground_state": {"method": "r²SCAN", "program": "dft", "energy_above_hull_meV_per_atom": 4, "magnetic_order": "none"}, "notes_on_the_results": {"notes": ["The free electrons' plasma energy is 3.98 eV (4.4 across c and 3.0 along c). The plasmon is given for light polarised across c, where the crystal conducts best. With the transitions between bands, the lowest plasmon lies at 11.63 eV, where that polarisation's ε₁ rises through zero and ε₂, with the free electrons' part, is 0.52.", "For light polarised across c, the ε₂ of the transitions between bands is already over 1 at 0.3 eV, the lowest energy that is looked at, so no onset is given. A clear window, in which it stays under 1 just above the plasmon, is looked for only where the plasmon lies under 5 eV.", "At 633 nm, depending on the polarisation, it reflects 57% across c and 65% along c, a contrast of 7 points by the unrounded values.", "The absorption of a small sphere of it in water has no strong, clear peak between 0.5 and 5 eV, but rises to 68 μm² per μm³ by 5 eV. The sphere's plasmon needs ε₁ near −3.5 and a small ε₂.", "From 4.14 eV to 4.44 eV, ε₁ is negative for one polarisation and positive for another, and that is the widest of several such stretches. But to count as hyperbolic it has to be larger in size than ε₂ in both, and no such range is 0.05 eV wide. Within that stretch it comes nearest at 4.32 eV, where ε is −5.0 + 9.7i across c and 2.0 + 9.1i along c."]}, "run_times": {"this_property": ["r²SCAN single point with independent-particle optics (5 atoms, 675 k-points, 45 empty bands): 3.6 min on 4 vCPUs (AMD EPYC)."]}}